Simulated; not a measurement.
{"formula": "BiBr", "space_group": "C2/m", "property": "refractive index and optical absorption", "method": {"name": "r²SCAN+rVV10 by independent particles, moved to HSE06's gap, without excitons, local fields, phonons or spin–orbit coupling", "program": "dft", "known_error": "In our test on PbTe, whose gap spin–orbit coupling nearly closes, this method falsely made it a solar cell of 28% efficiency."}, "notes": ["Local fields would lower the index and the absorption most for light polarised perpendicular to its chains. If p, d or f levels of Bi form a band edge, spin–orbit coupling mixes them, which can brighten a weak or forbidden transition, though not one that parity forbids, and can shrink the spread between polarisations.", "The onsets share the error of HSE06's gap. In our tests on 56 compounds of Tl, Pb or Bi, HSE06 without spin–orbit coupling missed the measured gap by 0.5 eV on average, and was usually too wide.", "Coordinates of k are in the reciprocal axes of the conventional cell.", "The remaining notes are on the crystal's structure and ground state.", "Without spin–orbit coupling, the gap in r²SCAN+rVV10 of a compound of Pb, Bi or Po can be far wider than the real one, as it is in PbTe and Bi₂Te₃.", "With spin–orbit coupling a gap in r²SCAN+rVV10 is usually too narrow, so it needn't be nearer the real one than the gap without."], "caution": "Some of these results are doubtful; see the notes after them.", "values": {"refractive_index_at_long_wavelengths": 2.96, "electronic_permittivity": 8.78, "refractive_index_at_589_nm": 3.28, "refractive_index_at_589_nm_by_polarisation": {"at 6° from a": 2.99, "along b": 3.31, "nearly perpendicular to the ab plane": 3.5}, "birefringence_at_long_wavelengths": 0.217, "birefringence_at_589_nm": 0.514, "abbe_number": null, "onset_of_direct_absorption_at_1_per_μm_eV": 1.13, "onset_above_band_gap_eV": 0.12, "onset_of_direct_absorption_at_10_per_μm_eV": 2.41, "direct_absorption_at_589_nm_per_μm": 7.6, "efficiency_of_an_ideal_solar_cell_0.5_μm_thick_by_direct_absorption_percent": 28.4}, "structure": {"cell": {"a": 13.512, "b": 4.234, "c": 20.27, "beta": 107.04}, "sites": [["Bi", "4i", 0.0757, 0, 0.3469], ["Bi", "4i", 0.17, 0, 0.9972], ["Bi", "4i", 0.1725, 0, 0.5031], ["Bi", "4i", 0.2074, 0, 0.1528], ["Br", "4i", 0.1364, 0, 0.8145], ["Br", "4i", 0.2972, 0, 0.6858], ["Br", "4i", 0.4443, 0, 0.3736], ["Br", "4i", 0.4486, 0, 0.8817]], "relaxed_in": "r²SCAN+rVV10", "starting_structure": "a measured one from the Crystallography Open Database"}, "ground_state": {"method": "r²SCAN+rVV10", "program": "dft", "energy_above_hull_meV_per_atom": 13, "magnetic_order": "none"}, "notes_on_the_results": {"notes": ["Spin–orbit coupling takes much of HSE06's gap, so this spectrum, which lacks it, may be far from the real one.", "Every transition is moved up by 0.27 eV, which makes the least direct gap 1.01 eV, as in HSE06. That is also its band gap.", "The transition across r²SCAN+rVV10's least direct gap, at the zone-boundary point k = (1, 0, 0), is weak: its Kane energy 2|p|²/m is 0.67 eV, as a mean over polarisations. The first transition at that point whose mean Kane energy is 1 eV or more lies 0.33 eV higher.", "Some polarisation reaches 1 per μm at 1.04 eV, and at 1.43 eV all of them do, a spread of 0.39 eV. The first polarisation lies at 22° from a and the last perpendicular to the ab plane, 69° apart.", "Up to 8 eV, the mean ε₂, smoothed, has a peak of 15 at 4.8 eV.", "Light of 589 nm lies above the direct gap, so the index there is the real part of a complex one, which we haven't tested and which can change fast with the wavelength. The mean index rises by 0.3710 from 656 to 486 nm, for an Abbe number of 6.1, which doesn't count, since the crystal absorbs at or near those wavelengths.", "Sunlight (AM1.5G) offers 47.7 mA/cm² above the band gap of 1.01 eV, of which a film 500 nm thick on a mirror, with no reflection at its front, absorbs 43.0. With only the radiative loss of a perfect absorber with that gap, a film's efficiency would be 28.4%.", "Spin–orbit coupling, which is left out, leaves little or no band gap, and may move the onsets too. The absorption at 589 nm could then be much stronger. A solar cell's efficiency could be far from this one."]}, "run_times": {"this_property": ["HSE06 single point with band energies (16 atoms, 36 k-points, bands at 2 k-points): 32 s on 32 vCPUs (AMD EPYC).", "r²SCAN+rVV10 single point with independent-particle optics, 2 runs (16 atoms, 40 k-points): 21 s (1 k-point for the optics, 27 empty bands) and 5.8 min (95 empty bands) on 16 vCPUs.", "Together these used 1.9 vCPU-hours."]}}